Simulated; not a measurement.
{"formula": "RbAg2HfF8", "space_group": "C2/m", "property": "orbital make-up of the electronic states", "method": {"name": "r²SCAN, with Löwdin's projections of the states", "program": "our DFT code", "known_error": "In our tests on 61 crystals, our DFT code and VASP agreed within 0.05 eV on a centre and 1 point on a share nine times in ten, but another choice of orbitals often changes a share by 10 to 60% of itself, and typically moves a centre by 0.1 eV, or by 0.3 for an early metal's d and 0.7 for a metal's p."}, "notes": ["Our DFT code projects the states on free atoms' orbitals, made orthogonal by Löwdin's method, and our own script averages over energy, so counts and shares are approximate.", "A shell's centre is the mean energy of the middle 80% of its filled states, over all its element's atoms, and its marks are the means around their 10% and 90% points. Its count includes its share of the bonds, so a formally empty shell has one too.", "What a shell has below the lowest energy that is counted, as in the 2s bands of N, O and F, is left out, so its count can be short.", "Energies are from the valence-band top, and states are counted down to −12 eV, or −17 for Rb 4p. A shell may have gaps between its marks, so its centre is a mean and needn't be a level. Weight in a distant band can pull a mark far out, and the centre too.", "The shares of the highest filled and the lowest empty state are means over any states that are degenerate with them. Those within 0.3 eV can differ, since a flatter band nearby can outweigh that state.", "The rest of the states lies in shells that aren't named, such as most elements' outer s, or in no orbital, as between the atoms. Most metals' empty p shells aren't projected on, so their neighbours' counts and shares take in part of that weight.", "These states are calculated without spin–orbit coupling, which would split Hf 5d and Rb 4p.", "The remaining notes are on the crystal's structure and ground state.", "r²SCAN can choose the wrong magnetic order, or give one to a crystal that really has none."], "caution": "The crystal's structure or ground state is in some doubt; see the notes after the results.", "values": {"filled_shells": {"Rb 4p": {"electrons_per_atom": 6.0, "centre_eV": -8.79, "lower_mark_eV": -8.9, "upper_mark_eV": -8.5}, "Ag 4d": {"electrons_per_atom": 9.6, "centre_eV": -1.83, "lower_mark_eV": -4.2, "upper_mark_eV": -0.7}, "Hf 5d": {"electrons_per_atom": 1.4, "centre_eV": -5.03, "lower_mark_eV": -5.8, "upper_mark_eV": -3.8}, "F 2p": {"electrons_per_atom": 5.6, "centre_eV": -3.87, "lower_mark_eV": -5.4, "upper_mark_eV": -2.1}}, "shares_within_0.3_eV_of_the_valence_band_top_percent": {"Ag 4d": 67, "F 2p": 28, "Hf 5d": 1, "the rest": 4}, "shares_within_0.3_eV_of_the_conduction_band_bottom_percent": {"Ag 4d": 62, "F 2p": 34, "the rest": 4}, "shares_of_the_highest_filled_state_percent": {"Ag 4d": 66, "F 2p": 31, "the rest": 4}, "shares_of_the_lowest_empty_state_percent": {"Ag 4d": 62, "F 2p": 33, "Hf 5d": 1, "the rest": 4}, "other_spins_edge_below_the_valence_band_top_eV": 0.37, "other_spins_edge_above_the_conduction_band_bottom_eV": 3.21, "top_and_bottom_have_opposite_spins": false}, "structure": {"cell": {"a": 8.007, "b": 7.141, "c": 7.928, "beta": 102.74}, "sites": [["Rb", "2a", 0, 0, 0], ["Ag", "4i", 0.4587, 0, 0.771], ["Hf", "2c", 0, 0, 0.5], ["F", "4i", 0.2566, 0, 0.5307], ["F", "4i", 0.3399, 0, 0.0036], ["F", "8j", 0.0217, 0.193, 0.6861]], "relaxed_in": "r²SCAN", "starting_structure": "a calculated one from the Alexandria database"}, "ground_state": {"method": "r²SCAN", "program": "our DFT code", "energy_above_hull_meV_per_atom": 92, "magnetic_order": "ferromagnetic", "kind_of_order_is_decided_in_this_method": false}, "notes_on_the_results": {"notes": ["The highest energy at which Rb 4p holds most of the states is −8.65 eV, and the next band begins 2.65 eV above that.", "The remaining notes are on the crystal's structure and ground state.", "The magnetic order is undecided, since the lowest states are too close to rank with confidence.", "In r²SCAN, a gap as narrow as this crystal's is often half the real one, or less."]}, "run_times": {"this_property": ["Our DFT code, r²SCAN single point with density of states (12 atoms, 144 k-points, 847-point k-mesh for the density of states, spin-polarised): 28 s on 16 vCPUs (AMD EPYC)."]}}